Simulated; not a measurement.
{"formula": "Mg2Rh2Ga", "space_group": "P4/mbm", "property": "relaxed structure and formation energy", "method": {"name": "r²SCAN", "program": "dft", "known_error": "On alloys and other crystals with few anions or none in our tests, it missed measured formation enthalpies by 0.05 eV per atom and volumes by 1.5% on average. Its competing phases and elements may have used one too. Put on one zero, their energies agreed within 0.13 meV per atom in nine of ten, but about one magnetic run in fifty ended in another state."}, "notes": ["A learned potential took the relaxation's first steps, and DFT finished it. No distortion of lower symmetry was looked for, except any that an order of spins or orbitals brings, so the crystal may be unstable against one.", "The hull is built from a list of measured and predicted phases of these elements, in the same method. Most of those were relaxed by a learned potential and then loosely by DFT, which in a few left the potential's cell as it was.", "In our tests the cohesive energies of 22 transition metals missed by 0.4 eV per atom on average, and a compound carries its elements' errors in proportion.", "The states at the Fermi level are averaged over about 0.1 eV.", "The formation energy is relative to hcp Mg, fcc Rh and α-Ga.", "Our list of phases has no other structure of this formula, so none was compared."], "structure": {"cell": {"a": 6.325, "c": 4.092}, "sites": [["Mg", "4g", 0.1631, 0.6631, 0], ["Rh", "4h", 0.3556, 0.8556, 0.5], ["Ga", "2b", 0, 0, 0.5]], "relaxed_in": "r²SCAN", "before_relaxation": {"source": "a calculated one from the Open Quantum Materials Database", "space_group": "P4/mbm", "cell": {"a": 6.402, "c": 4.095}, "sites": [["Mg", "4g", 0.1617, 0.6617, 0], ["Rh", "4h", 0.3549, 0.8549, 0.5], ["Ga", "2b", 0, 0, 0.5]]}}, "values": {"formation_energy_eV_per_atom": -0.618, "energy_above_hull_meV_per_atom": 5, "cohesive_energy_eV_per_atom": 4.05, "band_gap_eV": 0.0, "states_at_fermi_level_per_eV_per_atom": 0.24, "unenhanced_sommerfeld_coefficient_mJ_per_K2_per_mol_of_atoms": 0.56, "density_g_per_cm3": 6.58, "volume_Å3_per_atom": 16.37, "magnetic_order": "none", "dimensions_of_bonding": 3, "is_polar": false, "nearest_neighbours_Å": {"Rh–Ga": 2.43, "Mg–Rh": 2.67}, "neighbours": {"Mg": "6 Rh (2 at 2.67 and 4 at 2.83 Å), 5 Mg (1 at 2.92 and 4 at 3.35 Å) and 4 Ga at 3.13 Å", "Rh": "2 Ga at 2.43 Å, 1 Rh at 2.58 Å and 6 Mg (2 at 2.67 and 4 at 2.83 Å)", "Ga": "4 Rh at 2.43 Å and 8 Mg at 3.13 Å [distorted cuboctahedron]"}, "lowest_mixture_of_other_formulas": [{"formula": "Mg3Rh2Ga", "space_group": "Fd-3m", "share_of_atoms": 0.6, "formation_energy_eV_per_atom": -0.551, "structure_is_by_analogy": true}, {"formula": "MgRh2Ga", "space_group": "Fm-3m", "share_of_atoms": 0.4, "formation_energy_eV_per_atom": -0.731, "structure_is_from": "the Materials Project"}], "energy_above_that_mixture_meV_per_atom": 5}, "notes_on_the_results": {"notes": ["The relaxed crystal is itself among the listed phases, one from OQMD.", "No lower state came from starting with parallel spins."]}, "run_times": {"relaxation_and_ground_state": ["The learned potential PET-MAD, first guess at the structure, which DFT may not use (10 atoms): 12 s on 4 vCPUs (AMD EPYC).", "r²SCAN single point, 5 runs (10 atoms): from 11 s (192 k-points, light settings) to 19 s (512 k-points) on 4 vCPUs (AMD EPYC), summing to 73 s.", "r²SCAN relaxation (10 atoms, 216 k-points, 7 steps): 21 s on 4 vCPUs (AMD EPYC).", "r²SCAN single point with band energies (10 atoms, 300 k-points, bands at 153 k-points): 10 s on 16 vCPUs (AMD EPYC).", "Together these used 9.7 vCPU-minutes."]}}